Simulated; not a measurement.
{"fragment": "CH3C(CH3)NC(CH3)O", "formula": "C5H9NO", "face": "Cu(111)", "about": "Part of a network of reactions for the thermal atomic layer deposition of Cu on itself. The slab was cut from the crystal at rev-vdW-DF2's lattice (a = 3.608 Å), and is 6.2 Å thick, with its lowest 50% of atoms held. In rev-vdW-DF2's tests of this slab with Cl, CO and an adatom, a finer k-mesh than the energies' moved an energy of adsorption by up to 0.02 eV (1.4%), a wider cell (where the site was the same) by 0.03 eV (2.2%), and more held layers by 0.04 eV (3.0%), where the percentages are of those energies' mean size.", "method": "Plane-wave PAW DFT. rev-vdW-DF2 made the structures and vibrations, from starts that learned potentials proposed, and r²SCAN+rVV10, optB88-vdW and RPBE are single points on those structures. optB88-vdW is close kin to rev-vdW-DF2, so their agreement shows little, and RPBE has no dispersion, so it binds large fragments too weakly. A star marks what is adsorbed. Each fragment is alone in its cell on a clean face, where a film that grows is crowded and rough. Energies are electronic, with no zero-point energy unless they say so. The slab is Cu64, with its lowest 32 atoms held, in a cell of 0.90 nm² by 25 Å, with a dipole correction. Its k-mesh is 2×2 shifted for structures and 4×4 shifted for energies, which are extrapolated from a Gaussian smearing of 0.2 eV. Each energy had a search for lower electronic states. rev-vdW-DF2's also tested for a magnet, and the other methods have spin only where it found one. Free molecules and solids were relaxed in rev-vdW-DF2 too, in cells and meshes of their own, and each method has one cutoff for them and the slab. Atoms count as bonded within 1.22 times the sum of their covalent radii plus 0.1 Å, and hollows of different stacking aren't told apart. Wavenumbers are with the slab held still, so by the reduced mass the stretch of a bond to one of its atoms is too low, by up to about half where that atom is much the lighter.", "search": "The learned potential PET-MAD relaxed 112 starts, which were made by docking it at random sites. It then tried 96 changes to the lowest. Another learned potential relaxed 144 more starts. DFT relaxed 5 of the proposed structures.", "known_errors": ["Against 9 binding energies of H, O and small molecules on Ru, Rh and Ir, derived from measurements, the mean absolute error was 0.33 eV (29% of the mean size) in rev-vdW-DF2, 0.49 (43%) in r²SCAN+rVV10, 0.33 (29%) in optB88-vdW and 0.29 (25%) in RPBE. In rev-vdW-DF2, all of them were too strong. RPBE's error is mostly that of NH₃ and two alkanes, which it binds too weakly or not at all. In rev-vdW-DF2, 7 differences between them of over 0.2 eV (0.61 on average) were 25% off, and 100% had the right sign. So rev-vdW-DF2 missed our pass mark (0.2 eV and 25%, with differences under 50% off and 85% right in sign). Trends between faces are barely tested. No measured case had a halogen, a precursor or a large ligand, or was on Mo or a compound.", "A random 75 early fragments were searched again, about three times as hard and from another seed. In rev-vdW-DF2 that found a state over 0.1 eV lower (3% of a mean formation energy) in 6 of them, by at most 0.8 eV. The larger ones among them had had about 50 to 65 starts on PET-MAD, where later ones have 112."], "adsorption_energy_eV": {"reaction": "CH3C(CH3)NC(CH3)O(g) → CH3C(CH3)NC(CH3)O*", "rev-vdW-DF2": -0.82, "r²SCAN+rVV10": -1.29, "optB88-vdW": -0.88, "RPBE": 0.82, "range": "2.11 eV, 222% of their mean size (0.47 eV without RPBE)", "signs": "differ, but only by RPBE's"}, "formation_energy_eV": {"reaction": "5 CH4(g) + NH3(g) + H2O(g) → CH3C(CH3)NC(CH3)O* + 8 H2(g)", "rev-vdW-DF2": 4.81, "r²SCAN+rVV10": 5.09, "optB88-vdW": 4.64, "RPBE": 7.2, "range": "2.56 eV, 47% of their mean size (0.45 eV without RPBE)", "signs": "agree"}, "desorption": {"about": "Whole, by detailed balance with an ideal gas, assuming that every collision sticks with no barrier, on 15 sites a nm². It may react sooner. The adsorbate's atoms vibrate harmonically on a rigid slab, with imaginary modes and those under 50 cm⁻¹ raised to that, which understates the entropy of what is loosely bound.", "°C": [200, 300, 400], "rev-vdW-DF2_zero_point_change_on_adsorbing_eV": 0.02, "free_energy_of_adsorption_at_10_Pa_eV": {"rev-vdW-DF2": [0.7, 1.02, 1.33], "r²SCAN+rVV10": [0.23, 0.55, 0.86], "optB88-vdW": [0.64, 0.96, 1.27]}, "log10_rate_constant_per_s": {"rev-vdW-DF2": [11.4, 12.8, 13.8], "r²SCAN+rVV10": [6.4, 8.7, 10.3], "optB88-vdW": [10.7, 12.3, 13.3], "range": [5.0, 4.1, 3.5]}, "unbound_at_this_structure_or_too_weakly_bound_for_a_rate_in": ["RPBE"]}, "in_rev-vdW-DF2": {"bonded": "C to 1 Cu; N to 2 Cu; O to 1 Cu", "bonds_to_the_slab_Å": {"C5–Cu(s)": [2.08], "N10–Cu(s)": [2.08, 2.12], "O16–Cu(s)": [2.01]}, "own_bonds_Å": {"C1–C5": 1.52, "C5–C6": 1.53, "C5–N10": 1.46, "N10–C11": 1.35, "C11–C12": 1.51, "C11–O16": 1.27}, "bader_charge_e": -0.7, "bader_charges_e": {"C1": 0.02, "C5": 0.19, "C6": 0.02, "N10": -1.12, "C11": 1.26, "C12": 0.02, "O16": -1.14}, "work_function_eV": {"clean": 5.02, "with_it": 4.07}, "d_band_centre_of_the_bonded_atoms_when_clean_eV": -2.44, "largest_move_of_a_slab_atom_Å": 0.17, "wavenumbers_cm-1": "62 70 99 116 122 152 195 196 231 259 271 282 343 419 455 547 566 605 745 867 904 964 983 1003 1008 1033 1132 1160 1304 1335 1341 1351 1398 1402 1412 1422 1432 1439 1465 2862 2876 2924 2938 2961 2996 3000 3034 3079", "poses_and_their_eV_above_it_on_the_structures_mesh": [["C to 1 Cu; N to 2 Cu; O to 1 Cu", 0.0], ["O to 1 Cu", 0.08], ["N to 1 Cu; O to 1 Cu", 0.16], ["C to 1 Cu; N to 1 Cu; O to 1 Cu", 0.19]], "structure_Å": "C1 0.00 0.00 2.83; H2 0.82 -0.59 2.39; H3 -0.91 -0.61 2.81; H4 0.25 0.18 3.90; C5 -0.22 1.31 2.09; C6 -1.26 2.18 2.80; H7 -1.37 3.17 2.31; H8 -2.24 1.68 2.80; H9 -0.98 2.37 3.86; N10 1.00 2.02 1.71; C11 1.97 2.49 2.53; C12 1.94 2.30 4.03; H13 2.40 1.33 4.27; H14 0.93 2.31 4.44; H15 2.54 3.09 4.49; O16 2.98 3.09 2.07; Cu(s) -0.80 0.94 0.13; Cu(s) 1.82 0.98 0.04; Cu(s) 0.56 3.21 0.05; Cu(s) 3.18 3.24 0.07"}, "run_times": ["a search for a fragment's poses with the learned potential PET-MAD (80 atoms): 953 s on 16 vCPUs (Intel Xeon).", "relaxations with a learned potential, and not DFT (80 atoms): 30 s on one shared H100.", "rev-vdW-DF2 relaxation of a slab, 6 runs (64 to 80 atoms): 33 to 475 s each on 16 vCPUs (AMD EPYC, Intel Xeon).", "rev-vdW-DF2 single point on a slab, with a search for lower electronic states, 4 runs (64 to 80 atoms): 22 to 983 s each on 16 vCPUs (AMD EPYC, Intel Xeon).", "r²SCAN+rVV10 single point on a slab, with a search for lower electronic states, 2 runs (64 to 80 atoms): 210 to 384 s each on 16 vCPUs (AMD EPYC, Intel Xeon).", "optB88-vdW single point on a slab, with a search for lower electronic states, 2 runs (64 to 80 atoms): 70 to 73 s each on 16 vCPUs (AMD EPYC, Intel Xeon).", "RPBE single point on a slab, with a search for lower electronic states, 2 runs (64 to 80 atoms): 50 to 220 s each on 16 vCPUs (AMD EPYC, Intel Xeon).", "rev-vdW-DF2 force constants of an adsorbate by finite differences in the DFT code, 3 runs (80 atoms): 458 to 986 s each on 16 vCPUs (AMD EPYC, Intel Xeon)."]}